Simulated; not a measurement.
{"formula": "Y3UO7", "space_group": "Cmcm", "property": "band gap", "method": {"name": "HSE06, without phonons or spin–orbit coupling", "program": "dft", "known_error": "We have no test on such magnets, and in our tests on four magnetic dioxides of actinides HSE06 missed the measured gap by 0.3 eV on average."}, "notes": ["Spin–orbit coupling, which is left out, splits a partly filled f shell, and may change this gap markedly.", "Coordinates of k are in the reciprocal axes of the conventional cell.", "The remaining notes are on the crystal's structure and ground state.", "The ground state's moments on uranium are the spins alone, without the orbital moments that spin–orbit coupling brings. The real moments on uranium, and their order, may be quite different, or they may vanish.", "r²SCAN+U can choose the wrong magnetic order, or give one to a crystal that really has none."], "caution": "The crystal's structure or ground state is in some doubt; see the notes after the results.", "values": {"band_gap_eV": 3.53, "gap_type": "direct", "valence_top_at": "Γ", "conduction_bottom_at": "Γ", "least_direct_gap_eV": 3.53, "band_gap_with_spin_orbit_eV": null, "sizes_of_the_largest_moments_within_atomic_spheres_μB": {"U": 0.85}}, "structure": {"cell": {"a": 7.549, "b": 10.734, "c": 7.668}, "sites": [["Y", "4a", 0, 0, 0], ["Y", "8g", 0.232, 0.2627, 0.25], ["U", "4b", 0, 0.5, 0], ["O", "4c", 0, 0.1338, 0.25], ["O", "4c", 0, 0.4041, 0.25], ["O", "4c", 0, 0.8661, 0.25], ["O", "16h", 0.212, 0.3745, 0.5304]], "relaxed_in": "r²SCAN+U (U = 1 eV on uranium)", "starting_structure": "a calculated one from the Alexandria database"}, "ground_state": {"method": "r²SCAN+U", "program": "dft", "energy_above_hull_meV_per_atom": 37, "band_gap_eV": 2.37, "band_gap_with_spin_orbit_eV": 2.16, "magnetic_order": "ferromagnetic", "kind_of_order_is_decided_in_this_method": false}, "notes_on_the_results": {"notes": ["Both edges belong to the majority spin.", "The valence bands are as high at the zone-boundary point k = (0, 1, 0), to within 0.01 eV.", "HSE06 with spin–orbit coupling isn't set up here for magnets. The change that the coupling makes in r²SCAN+U would leave a gap of 3.32 eV, but what it does to this partly filled shell there needn't hold in HSE06.", "The remaining notes are on the crystal's structure and ground state.", "The magnetic order is undecided, since the lowest states are too close to rank with confidence."]}, "run_times": {"this_property": ["HSE06 single point with band energies, 2 runs (22 atoms, 36 k-points, bands at 3 k-points, spin-polarised): 4.7 to 6.5 min each on 16 vCPUs (Intel Xeon).", "PBEsol+U single point, 2 runs (22 atoms, 8 k-points, spin-polarised): 17 to 33 s each on 4 vCPUs (Intel Xeon).", "PBEsol+U search for the lowest filling of the orbitals (22 atoms, 8 k-points, spin-polarised, light settings): 48 s on 4 vCPUs (Intel Xeon).", "Together these used 3.1 vCPU-hours."]}}